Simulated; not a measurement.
{"formula": "BaAg2S2", "space_group": "Pnma", "property": "spin–orbit splittings at the band edges", "method": {"name": "r²SCAN with spin–orbit coupling", "program": "dft", "known_error": "In our tests on 11 semiconductors with no atom heavier than tellurium, r²SCAN's split-off energies were typically 5% under the measured ones (in Carrier and Wei, arXiv:cond-mat/0403409), while its gaps are usually too narrow, and its spin splittings have had only one test against measurement (Sakano et al., arXiv:1205.3005)."}, "notes": ["The bands, and so the gap, were made self-consistent with spin–orbit coupling, with no atom moved.", "The crystal has an inversion, which with time reversal keeps every level twofold, so no band's spins are split.", "The remaining notes are on the crystal's structure and ground state.", "r²SCAN puts Cu's and Ag's filled d levels too high, so such a compound's gap is typically 0.6 to 1.1 eV too narrow, and can close."], "caution": "The crystal's structure or ground state is in some doubt; see the notes after the results.", "values": {"r²SCAN_gap_without_the_coupling_eV": 0.86, "r²SCAN_gap_with_the_coupling_eV": 0.85, "valence_top_at": "Γ", "conduction_bottom_at": "Γ", "valence_spin_splitting_meV": 0, "valence_spin_splitting_coefficient_α_eV_Å": 0, "conduction_spin_splitting_meV": 0, "conduction_spin_splitting_coefficient_α_eV_Å": 0}, "structure": {"cell": {"a": 10.127, "b": 4.234, "c": 10.954}, "sites": [["Ag", "4c", 0.0586, 0.25, 0.0921], ["Ag", "4c", 0.0719, 0.25, 0.5512], ["Ba", "4c", 0.2519, 0.25, 0.8109], ["S", "4c", 0.3206, 0.25, 0.5205], ["S", "4c", 0.4854, 0.25, 0.1852]], "relaxed_in": "r²SCAN", "starting_structure": "a guess, made by putting other elements into another crystal's structure, and relaxing or resizing it with learned potentials"}, "ground_state": {"method": "r²SCAN", "program": "dft", "energy_above_hull_meV_per_atom": 24, "magnetic_order": "none"}, "notes_on_the_results": {"notes": ["Without the coupling, neither edge is a threefold level that lies clear of the other bands, so no split-off energy is given.", "The remaining notes are on the crystal's structure and ground state.", "The crystal lies 24 meV per atom above another structure of this formula, one from our own calculations in space group R-3."]}, "run_times": {"this_property": ["r²SCAN+SOC single point with band energies (20 atoms, 32 k-points, with a search for the band edges over many further k-points): 59 s on 16 vCPUs (Intel Xeon)."]}}